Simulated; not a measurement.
{"formula": "NaBr", "space_group": "Fm-3m", "property": "sound speeds, the Debye temperature, and rough estimates of the thermal conductivity", "method": {"name": "Christoffel's equation for sound, starting from the crystal as relaxed in RPBE", "program": "dft", "run_in": "RPBE", "by_quantity": ["Debye temperature, longitudinal speed of sound, transverse speed of sound: RPBE, from the elastic constants"], "in_general": "The elastic constants, from strained cells in the ground state's own method, give the speeds and the Debye temperature. Cahill's model gives the conductivity of a glass, and Slack's formula a rough one for the crystal, with no scattering calculated and the anharmonicity guessed from Poisson's ratio. In our test on 51 measured crystals, with r²SCAN's elastic constants, Slack's was typically off by a factor of 2.6, either way. The ground state's own program gives the stresses. Our own scripts fit the elastic constants to them, and apply the published formulas."}, "values": {"longitudinal_sound_speed_of_a_polycrystal_in_km/s": 3.18, "shear_sound_speed_of_a_polycrystal_in_km/s": 1.84, "Debye_mean_of_the_sound_speeds_in_km/s": 2.04, "highest_sound_speed_in_any_direction_in_km/s": 3.21, "lowest_sound_speed_in_any_direction_in_km/s": 1.81, "acoustic_impedance_of_a_polycrystal_in_MRayl": 9.1, "Debye_temperature_from_the_elastic_constants_in_K": 196, "least_lattice_thermal_conductivity_at_300_K_by_Cahill's_model_in_W/(m_K)": 0.39, "lattice_thermal_conductivity_at_300_K_by_Slack's_formula_in_W/(m_K)": 3.6}, "structure": {"cell": {"a": 6.192}, "sites": [["Na", "4a", 0, 0, 0], ["Br", "4b", 0.5, 0.5, 0.5]], "relaxed_in": "RPBE", "starting_structure": "a measured one from the Crystallography Open Database"}, "notes_on_the_results": {"notes": ["Sound, from the elastic constants by the DFT code's RPBE: in a polycrystal 3.18 km/s lengthwise and 1.84 in shear, from a bulk modulus of 16.1 GPa, a shear modulus of 9.7 GPa and a density of 2.88 g/cm³. Its acoustic impedance is 9.1 MRayl.", "The three waves' speeds in km/s are 3.21, 1.81 and 1.81 along a. Over all directions they range from 1.81 to 3.21.", "Debye temperature: 196 K, from a mean speed of 2.04 km/s, which is over the single crystal's directions and weights the slowest waves most.", "Cahill's model gives 0.39 W/(m K) at 300 K for the conductivity that its lattice would have as a glass, which is roughly the least that it could have.", "Slack's formula gives 3.6 W/(m K) at 300 K, for 2 atoms in the primitive cell and a Grüneisen parameter of 1.50, which is only guessed from Poisson's ratio, 0.25. No scattering of phonons was calculated."]}, "run_times": {"this_calculation": ["RPBE relaxation in a fixed cell for the elastic constants, 2 runs (2 atoms, 7×7×7 k-mesh, 1 step): 1 s each on 4 vCPUs (Intel Xeon)."]}}